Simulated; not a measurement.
{"formula": "La3Al2Ge4", "space_group": "C2/m", "property": "Bader charges", "method": {"name": "r²SCAN, with Bader's analysis of the density", "program": "our DFT code", "known_error": "In our tests on over 100 crystals, our DFT code's and VASP's mean charges of an element differed by 0.01 e in the median, and by about 0.3 e at most, in perchlorates, where our DFT code's match a calculation with all the electrons."}, "notes": ["Sites are numbered by element in the order of the structure's list, and are given only where an element's atoms differ by 0.05 e or more.", "A Bader charge is not an oxidation state: in a salt it's usually smaller, and in an alloy it also counts how the atoms share the space.", "Our own script averages the atoms' charges, and gives any maximum of the density on a bond between two like atoms of a non-metal or metalloid to those atoms.", "Electrons between the atoms, as in an electride, count as an atom's unless the density has a maximum there."], "values": {"mean_charges_e": {"La": 1.34, "Al": 1.22, "Ge": -1.61}, "charges_of_unlike_sites_e": {"La1": 1.41, "La2": 1.3, "Ge1": -1.98, "Ge2": -1.24}, "mean_basin_volumes_Å3": {"La": 23.7, "Al": 12.1, "Ge": 28.7}}, "structure": {"cell": {"a": 11.778, "b": 4.26, "c": 9.017, "beta": 111.79}, "sites": [["La", "2a", 0, 0, 0], ["La", "4i", 0.3832, 0, 0.3096], ["Al", "4i", 0.317, 0, 0.6691], ["Ge", "4i", 0.1017, 0, 0.4008], ["Ge", "4i", 0.2829, 0, 0.9404]], "relaxed_in": "r²SCAN", "starting_structure": "a calculated one from the Alexandria database"}, "ground_state": {"method": "r²SCAN", "program": "our DFT code", "energy_above_hull_meV_per_atom": 72, "magnetic_order": "none"}, "notes_on_the_results": {"notes": ["The remaining notes are on the crystal's structure and ground state.", "Another structure of this formula, one from Alexandria in space group C2/m too but with its atoms arranged differently, lies 15 meV per atom below the crystal."]}, "run_times": {"this_property": ["Our DFT code, r²SCAN single point with Bader charges (9 atoms, 480 k-points): 21 s on 16 vCPUs (AMD EPYC)."]}}